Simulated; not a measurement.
{"formula": "InTiF5", "space_group": "Immm", "property": "relaxed structure and formation energy", "method": {"name": "r²SCAN+U (U = 1.4 eV on Ti)", "program": "dft", "known_error": "On oxides and halides with a U in our tests, it missed measured formation enthalpies by 0.03 eV per atom and volumes by 1% on average. Its competing phases and elements may have used one too. Put on one zero, their energies agreed within 0.13 meV per atom in nine of ten, but about one magnetic run in fifty ended in another state."}, "notes": ["A learned potential took the relaxation's first steps, and DFT finished it. No distortion of lower symmetry was looked for, except any that an order of spins or orbitals brings, so the crystal may be unstable against one.", "The hull is built from a list of measured and predicted phases of these elements, in the same method. Most of those were relaxed by a learned potential and then loosely by DFT, which in a few left the potential's cell as it was.", "The energies of the metals with a U, and of O₂, F₂ and Cl₂, each have a shift that is fitted to measured formation enthalpies.", "In our tests on fluorides of Cr and Co, the method favoured the metal's higher valence by about 0.2 eV per metal atom, which bears on the energy above the hull.", "A label such as F1 counts that element's sites, in the structure's order.", "The formation energy is relative to tetragonal In, Ti's fitted energy and F₂'s fitted energy.", "Our list of phases has no other structure of this formula, so none was compared.", "In our tests on five chlorides and bromides, the gap in r²SCAN with a U was up to 1.5 eV too narrow. We have tested no fluoride, whose gap may be several eV too narrow."], "caution": "Some of these results are doubtful; see the notes after them.", "values": {"formation_energy_eV_per_atom": -3.096, "energy_above_hull_meV_per_atom": 85, "band_gap_eV": 1.69, "gap_is_direct": false, "least_direct_gap_eV": 2.24, "density_g_per_cm3": 3.19, "volume_Å3_per_atom": 19.19, "magnetic_order": "none", "dimensions_of_bonding": 3, "is_polar": false, "nearest_neighbours_Å": {"Ti–F": 1.84, "In–F": 2.64}, "neighbours": {"In": "6 F (2 at 2.64 and 4 at 2.78 Å) [InF₆ octahedron]", "Ti": "6 F (2 at 1.84, 2 at 1.86 and 2 at 1.96 Å) [TiF₆ octahedron]", "F1": "2 Ti at 1.96 Å (180° apart)", "F2": "1 Ti at 1.86 Å and 2 In at 2.78 Å", "F3": "1 Ti at 1.84 Å and 1 In at 2.64 Å (Ti–F–In 180°)"}, "shortest_distances_of_other_pairs_Å": {"In–In": 3.91, "Ti–Ti": 3.91}, "lowest_mixture_of_other_formulas": [{"formula": "TiF3", "space_group": "C2/c", "share_of_atoms": 0.571, "formation_energy_eV_per_atom": -3.682, "structure_is_from": "the Materials Project"}, {"formula": "InF2", "space_group": "C2/c", "share_of_atoms": 0.429, "formation_energy_eV_per_atom": -2.512, "structure_is_from": "Alexandria"}], "energy_above_that_mixture_meV_per_atom": 85}, "structure": {"cell": {"a": 3.913, "b": 7.67, "c": 8.95}, "sites": [["In", "2a", 0, 0, 0], ["Ti", "2c", 0.5, 0.5, 0], ["F", "2d", 0.5, 0, 0.5], ["F", "4h", 0, 0.2421, 0.5], ["F", "4i", 0, 0, 0.2949]], "relaxed_in": "r²SCAN+U (U = 1.4 eV on Ti)", "before_relaxation": {"source": "a calculated one from the Alexandria database", "space_group": "Imm2", "cell": {"a": 7.746, "b": 9.036, "c": 3.962}, "sites": [["In", "2a", 0, 0, 0], ["Ti", "2b", 0, 0.5, 0.0035], ["F", "2b", 0, 0.5, 0.4956], ["F", "4c", 0.2578, 0, 0.5002], ["F", "4d", 0, 0.2952, 0.985]]}}, "notes_on_the_results": {"notes": ["In a separate calculation of its elastic constants at 0 K, a strain lowered the structure's energy, so it came out mechanically unstable. These values are for it undistorted.", "The crystal's relaxation began in space group Imm2 with 7 atoms in the primitive cell, and ended within 0.03 Å of the higher symmetry of space group Immm.", "The relaxed crystal is itself among the listed phases, one from Alexandria.", "No moments survive from a start with parallel spins.", "Occupations of the d shells' natural orbitals, out of 1 for each spin, with U = 1.4 eV on Ti: Ti, 0.28, 0.22, 0.17, 0.15 × 2 in both spins.", "The band gap is indirect, from the zone-boundary point k = (0.5, 0, 0.5) to the zone-boundary point k = (0, 0.5, 0.5). The least direct gap lies at the zone-boundary point k = (0.5, 0, 0.5). Here k is in the reciprocal axes of the conventional cell."]}, "run_times": {"relaxation_and_ground_state": ["The learned potential PET-MAD, first guess at the structure, which DFT may not use (7 atoms): 16 s on 4 vCPUs (AMD EPYC).", "r²SCAN+U single point (7 atoms, 81 k-points, spin-polarised): 12 s on 4 vCPUs (AMD EPYC).", "r²SCAN+U relaxation (7 atoms, 81 k-points, 9 steps): 14 s on 4 vCPUs (AMD EPYC).", "r²SCAN+U relaxation (7 atoms, 320 k-points, 2 steps): 6 s on 16 vCPUs (AMD EPYC).", "r²SCAN+U single point with band energies, 3 runs (7 atoms, 320 k-points): from 15 s (bands at 34 k-points) to 18 s (bands at 46 k-points) on 4 vCPUs (AMD EPYC), summing to 49 s.", "Together these used 7.7 vCPU-minutes."]}}